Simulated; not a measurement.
{"formula": "RbLiCoCl4", "space_group": "P2_1/m", "property": "refractive index and optical absorption", "method": {"name": "r²SCAN+U+rVV10 by independent particles, moved to HSE06's gap, without excitons, local fields, phonons or spin–orbit coupling", "program": "dft", "known_error": "We have no test on magnets, and in our tests on 54 other crystals with direct gaps over 1.2 eV, it missed the refractive index measured below the gap by 3% on average."}, "notes": ["In a magnet one shift for all transitions is crude, and those within an ion's own shell, which colour many such crystals, are missing.", "The onsets share the error of HSE06's gap. In our tests on 44 magnetic insulators of 3d metals, HSE06 missed the measured gap, mostly an edge of absorption, by 0.7 eV on average, and was usually too wide.", "Coordinates of k are in the reciprocal axes of the conventional cell.", "The remaining notes are on the crystal's structure and ground state.", "In our tests on five chlorides and bromides, the gap in r²SCAN with a U was up to 1.5 eV too narrow.", "r²SCAN+U+rVV10 can choose the wrong magnetic order, or give one to a crystal that really has none."], "structure": {"cell": {"a": 5.954, "b": 6.89, "c": 8.697, "beta": 103.62}, "sites": [["Rb", "2e", 0.2771, 0.25, 0.4147], ["Li", "2e", 0.6367, 0.25, 0.0069], ["Co", "2e", 0.1373, 0.25, 0.8101], ["Cl", "2e", 0.0374, 0.25, 0.0439], ["Cl", "2e", 0.8399, 0.25, 0.5948], ["Cl", "4f", 0.3945, 0.0056, 0.7961]], "relaxed_in": "r²SCAN+U+rVV10 (U = 2.3 eV on Co)", "starting_structure": "a calculated one from the Alexandria database"}, "values": {"refractive_index_at_long_wavelengths": 1.67, "electronic_permittivity": 2.79, "refractive_index_at_589_nm": 1.69, "refractive_index_at_589_nm_by_polarisation": {"along b": 1.68, "at 13° from a": 1.7, "at 26° from c": 1.7}, "birefringence_at_long_wavelengths": 0.025, "birefringence_at_589_nm": 0.026, "abbe_number": 42, "onset_of_direct_absorption_at_1_per_μm_eV": 4.66, "onset_above_band_gap_eV": 0.16, "onset_of_direct_absorption_at_10_per_μm_eV": 5.71, "direct_absorption_at_589_nm_per_μm": 0, "efficiency_of_an_ideal_solar_cell_0.5_μm_thick_by_direct_absorption_percent": 0.0}, "ground_state": {"method": "r²SCAN+U+rVV10", "program": "dft", "energy_above_hull_meV_per_atom": 51, "magnetic_order": "antiferromagnetic"}, "notes_on_the_results": {"notes": ["Every transition is moved up by 1.11 eV, which makes the least direct gap 4.52 eV, as in HSE06. The band gap in HSE06 is 4.50 eV, and without phonons nothing is absorbed between the two.", "The transition across r²SCAN+U+rVV10's least direct gap, at the zone-boundary point k = (0, 0, 0.5), is weak: its Kane energy 2|p|²/m is 0.03 eV, as a mean over polarisations. No transition at that point up to 3.0 eV higher has a mean Kane energy of 1 eV.", "Some polarisation reaches 1 per μm at 4.53 eV, and at 4.83 eV all of them do, a spread of 0.31 eV. The first polarisation lies along b and the last at 24° from a, 90° apart. In between, the strongest absorption falls back to 1.8 per μm, at 4.60 eV.", "Up to 12 eV, the mean ε₂, smoothed by 0.1 eV, has peaks of 0.50 at 5.0 eV, 0.86 at 5.9 eV, 1.8 at 8.3 eV and 4.3 at 10.6 eV."]}, "run_times": {"this_property": ["HSE06 single point with band energies (14 atoms, 16 k-points, bands at 4 k-points, spin-polarised): 32 s on 16 vCPUs (Intel Xeon).", "r²SCAN+U+rVV10 single point with independent-particle optics (14 atoms, 120 k-points, 60-point k-mesh for the optics, 131 bands, k·p interpolation between the k-points, spin-polarised): 62 s on 16 vCPUs (Intel Xeon).", "r²SCAN+U+rVV10 single point with independent-particle optics (14 atoms, 120 k-points, 1 k-point for the optics, 39 empty bands, spin-polarised): 62 s on 16 vCPUs (AMD EPYC).", "Together these used 42 vCPU-minutes."]}}